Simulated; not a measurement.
{"formula": "La6SbSe5", "space_group": "C2/m", "property": "Mössbauer parameters", "of": {"nucleus": "121Sb"}, "method": {"name": "r²SCAN+rVV10", "program": "dft", "known_error": "In our tests its isomer shifts missed 16 measured ones by 0.5 mm/s on average, and its quadrupole couplings missed 83 measured ones of various elements, three of them Sb's, by 10% in the median."}, "notes": ["The parameters are for atoms at rest. Velocities are for the γ ray of 37.13 keV. The coupling is eQVzz, for the ground level's tabulated quadrupole moment Q of −543 mb (Stone, IAEA, INDC(NDS)-0833, 2021).", "The isomer shift is against InSb, from the density at the nucleus by a straight line that is fitted to the measured shifts of 16 sites. In our tests that line put InSb itself at +0.47 mm/s, and not at zero. How well it ranks similar crystals hasn't been tested.", "Spin–orbit coupling is left out, which can move the gradients at and beside Sb. In our tests it moved some heavy elements' by next to nothing, and Bi's in Bi₂Se₃ by over half."], "caution": "Some of these results are doubtful; see the notes after them.", "structure": {"cell": {"a": 7.55, "b": 13.058, "c": 7.543, "beta": 109.47}, "sites": [["La", "4i", 0.2562, 0, 0.7451], ["La", "8j", 0.2438, 0.3296, 0.7428], ["Sb", "2a", 0, 0, 0], ["Se", "2d", 0, 0.5, 0.5], ["Se", "4g", 0, 0.3327, 0], ["Se", "4h", 0, 0.163, 0.5]], "relaxed_in": "r²SCAN+rVV10", "starting_structure": "a calculated one from the Alexandria database"}, "values": {"sites": {"Sb": {"isomer_shift_mm_per_s": 1.23, "quadrupole_coupling_mm_per_s": 0.17, "Vzz_1e21_V_per_m2": -0.39, "asymmetry": 0.11, "Vzz_axis": "along c"}}}, "ground_state": {"method": "r²SCAN+rVV10", "program": "dft", "energy_above_hull_meV_per_atom": 6, "magnetic_order": "none"}, "notes_on_the_results": {"notes": ["At Sb, a coarser mesh of k-points changes the quadrupole coupling by 0.04 mm/s.", "By Löwdin's projections, Sb's valence shell holds 1.49 s and 3.86 p electrons, of which the p orbital along the axis of Vzz holds 1.29 electrons, and the two across it 1.29 each on average. These counts move charge from anions to cations, so they compare only between sites with like neighbours, and to about 0.03 electron. In our tests an imbalance of under 0.2 electron followed the gradient poorly. In a few test crystals an s electron was worth about −19 mm/s of shift, and a p electron +1."]}, "run_times": {"this_property": ["r²SCAN+rVV10 single point with electric field gradients, 2 runs (12 atoms): 20 s (256 k-points) and 29 s (576 k-points) on 16 vCPUs (AMD EPYC).", "r²SCAN+rVV10 single point (12 atoms, 294 k-points): 26 s on 16 vCPUs (AMD EPYC).", "Together these used 20 vCPU-minutes."]}}